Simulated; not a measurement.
{"formula": "Na3Ce2CrS6", "space_group": "C2/m", "property": "band gap", "method": {"name": "HSE06, without phonons or spin–orbit coupling", "program": "dft", "known_error": "In our tests on 44 magnetic insulators of 3d metals, HSE06 missed the measured gap, mostly an edge of absorption, by 0.7 eV on average, and was usually too wide."}, "notes": ["The least direct gap is taken within one spin.", "HSE06's band edges were sought on its k-mesh, at points where the ground state's bands lie at or near their edges, and where its own levels pointed to a narrower gap. So a place that symmetry doesn't fix is usually taken from those bands, and is only rough.", "HSE06 can open a false gap in a magnetic chalcogenide, pnictide or intermetallic compound of V, Cr, Fe, Co or Ni that is really a metal, or make a real gap far too wide: in one of our tests three times the measured one.", "Coordinates of k are in the reciprocal axes of the conventional cell.", "The remaining notes are on the crystal's structure and ground state.", "r²SCAN leaves the 4f electron of trivalent Ce at the Fermi level, which can make an insulator a metal. A partly filled 4f shell has several states in r²SCAN, and a calculation can end in one that is up to 0.1 eV per atom above the lowest.", "Without a U, r²SCAN can turn an insulating sulfide or selenide with moments into a metal, as r²SCAN did GaV₄S₈ in our tests, though most such metals had no gap in HSE06 either.", "r²SCAN can give a metal moments that are too large, or that the real one lacks, and can choose the wrong order."], "caution": "The crystal's structure or ground state is in some doubt; see the notes after the results.", "structure": {"cell": {"a": 6.885, "b": 11.936, "c": 7.013, "beta": 109.19}, "sites": [["Na", "2a", 0, 0, 0], ["Na", "4g", 0, 0.3366, 0], ["Ce", "4h", 0, 0.167, 0.5], ["Cr", "2d", 0, 0.5, 0.5], ["S", "4i", 0.2754, 0, 0.7184], ["S", "8j", 0.2245, 0.3505, 0.725]], "relaxed_in": "r²SCAN", "starting_structure": "a calculated one from the Alexandria database"}, "values": {"band_gap_eV": 2.32, "gap_type": "indirect", "valence_top_at": "Γ", "conduction_bottom_at": "near k = (0.7, 0.1, −0.26)", "least_direct_gap_eV": 2.36, "least_direct_gap_at": "zone-boundary point k = (0.5, 0.5, 0)"}, "ground_state": {"method": "r²SCAN", "program": "dft", "energy_above_hull_meV_per_atom": 73, "band_gap_eV": 0.0, "magnetic_order": "ferromagnetic", "kind_of_order_is_decided_in_this_method": false}, "notes_on_the_results": {"notes": ["Both edges belong to the majority spin.", "The structure was relaxed as a metal's, since r²SCAN leaves it no gap.", "The remaining notes are on the crystal's structure and ground state.", "The magnetic order is undecided, since the lowest states are too close to rank with confidence."]}, "run_times": {"this_property": ["HSE06 single point with band energies (12 atoms, 4×4×4 k-mesh, bands at 5 k-points, spin-polarised): 13 min on 16 vCPUs (Intel Xeon)."]}}